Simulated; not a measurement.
{"formula": "Hf7ZrO16", "space_group": "P1", "property": "surface energy and band edges", "of": {"face": "(0 1 -1)", "terminations": ["2 O, with O at 0.37 Å, Hf at 0.79 Å, Hf at 0.89 Å, Hf at 0.98 Å and HfO at 1.08 Å beneath it as cut", "O, with O at 0.27 Å, O at 0.40 Å, O at 0.52 Å and ZrO at 1.07 Å beneath it as cut"]}, "method": {"name": "r²SCAN on a slab", "program": "dft"}, "notes": ["The cut breaks 13.2 Hf–O (2.03 to 2.24 Å) and 2.2 Zr–O (2.26 Å) bonds per nm², for the two new faces together.", "The slab's two sides differ, so its energy and stress are their means, and any pair of numbers is in the order of the terminations.", "The slab is bare and stoichiometric. A learned potential (PET-OMat) chose its cut.", "The values leave out spin–orbit coupling.", "The remaining notes are on the crystal's structure and ground state.", "The gap in r²SCAN is typically 20 to 30% too narrow, by our tests."], "caution": "Some of these results are doubtful; see the notes after them.", "structure": {"cell": {"a": 7.137, "b": 7.146, "c": 7.276, "alpha": 119.25, "beta": 119.16, "gamma": 90.33}, "sites": [["Hf", "1a", 0, 0, 0], ["Hf", "1a", 0.0167, 0.0165, 0.4999], ["Hf", "1a", 0.0326, 0.5323, 0.5653], ["Hf", "1a", 0.0493, 0.5493, 0.065], ["Hf", "1a", 0.4997, 0.4991, 0.0001], ["Hf", "1a", 0.5324, 0.0313, 0.5646], ["Hf", "1a", 0.5497, 0.0486, 0.0646], ["Zr", "1a", 0.5174, 0.5161, 0.5013], ["O", "1a", 0.0004, 0.8604, 0.6645], ["O", "1a", 0.1216, 0.3709, 0.7642], ["O", "1a", 0.1782, 0.928, 0.3012], ["O", "1a", 0.1861, 0.5481, 0.398], ["O", "1a", 0.3207, 0.1787, 0.1639], ["O", "1a", 0.3693, 0.7268, 0.8975], ["O", "1a", 0.389, 0.1384, 0.8005], ["O", "1a", 0.4096, 0.6602, 0.2634], ["O", "1a", 0.5011, 0.359, 0.6654], ["O", "1a", 0.6224, 0.8726, 0.7653], ["O", "1a", 0.6784, 0.4272, 0.2992], ["O", "1a", 0.6877, 0.0481, 0.3991], ["O", "1a", 0.8202, 0.6811, 0.1643], ["O", "1a", 0.8688, 0.2279, 0.8988], ["O", "1a", 0.8918, 0.6402, 0.802], ["O", "1a", 0.9104, 0.1598, 0.2646]], "relaxed_in": "r²SCAN", "starting_structure": "an ordered model of a disordered alloy, made by putting other elements into a structure from the Materials Project or the Crystallography Open Database and relaxing it with the learned potential PET-OMat", "slab": {"atoms": 72, "thickness_A": 17.7, "surface_cell": {"a": 7.14, "b": 7.28, "gamma": 119.2}}}, "values": {"mean_surface_energy_J_per_m2": null, "ionisation_energy_eV": null, "electron_affinity_eV": null}, "ground_state": {"method": "r²SCAN", "program": "dft", "energy_above_hull_meV_per_atom": 20, "magnetic_order": "none"}, "notes_on_the_results": {"notes": ["As cut, the slab has an electric field inside, from a polar cut or from charge that passes between its sides, and it wasn't relaxed. Another termination of this face needn't have one. Such a field tilts a slab's levels, and makes its energy depend on its thickness. So its figures are unreliable, and none is given as a value."], "on_the_method": {"known_error": "None applies, since it gives no value."}}, "run_times": {"this_property": ["The learned potential PET-OMat, first guess at the structure, which DFT may not use (24 atoms): 11 s on 4 vCPUs (Intel Xeon).", "The learned potential PET-OMat, screening and relaxations of candidate slabs, 6 runs (at most 128 atoms): from 76 s (1 face) to 4.9 min (13 faces) on 16 vCPUs, summing to 19 min.", "r²SCAN single point, 49 runs: from 21 s (96 atoms, 2 k-points, cell with vacuum) to 22 min (144 atoms, 40 k-points, cell with vacuum) on 16 vCPUs (AMD EPYC), summing to 3.9 h.", "r²SCAN single point, 8 runs: from 21 s to 46 s (both of those: 24 atoms, 45 k-points) on 4 vCPUs (AMD EPYC), summing to 4.4 min.", "r²SCAN relaxation in a fixed cell, 8 runs (cell with vacuum): from 30 s (48 atoms, 9 k-points, 5 steps) to 6.1 min (144 atoms, 6 k-points, 8 steps) on 16 vCPUs (AMD EPYC), summing to 16 min.", "r²SCAN single point with band energies, 4 runs (cell with vacuum): from 83 s (72 atoms, 9 k-points, bands at 20 k-points) to 6.4 min (144 atoms, 6 k-points, bands at 17 k-points) on 16 vCPUs (AMD EPYC), summing to 14 min.", "r²SCAN single point with band energies (24 atoms, 3×3×3 k-mesh, bands at 1 k-point): 26 s on 4 vCPUs (AMD EPYC).", "HSE06 single point with band energies (24 atoms, 3×3×3 k-mesh, bands at 3 k-points): 58 s on 16 vCPUs (AMD EPYC).", "HSE06 single point, 3 runs (cell with vacuum): from 12 min (48 atoms, 4 k-points) to 97 min (96 atoms, 2 k-points) on 16 vCPUs (AMD EPYC), summing to 2.0 h.", "HSE06 single point, unfinished (72 atoms, 4 k-points, cell with vacuum): 5.0 h on 16 vCPUs (AMD EPYC).", "Together these used 190 vCPU-hours.", "These runs were for 15 cuts of its faces together."]}}